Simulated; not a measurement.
{"formula": "MgCoBO4", "space_group": "Pnma", "property": "point defect", "of": {"defect": "Co on Mg's site"}, "method": {"name": "r²SCAN supercell at one k-point, searched from several starting structures in PBEsol, relaxed in VASP, given its energies by single points in our DFT code, corrected for its size, and set against HSE06's band edges", "program": "VASP 6.6.1 for the supercells' structures, with our DFT code for their energies, our DFT code for the band edges and the permittivity, and pydefect 0.10.1 for the correction", "known_error": "This sort of defect wasn't checked systematically, but donors' levels deeper than 0.1 eV were 0.4 eV from measured ones on average, and anion vacancies' 0.6 eV; formation energies were 0.5 eV off for Schottky and Frenkel pairs, nearly all in halides, and a like calculation of neutral oxygen vacancies was 0.8 eV off. All those tests but the oxygen vacancies' had VASP's energies for the supercells, and not our DFT code's. The cells weren't relaxed again in our DFT code, which would usually change the energies only slightly."}, "notes": ["Charges from +3 to −1 were calculated, in a supercell of 112 atoms whose images lie 10.3 Å apart. There, at one mean-value k-point, away from Γ, VASP relaxed 25 defect structures with PBEsol, and then, with r²SCAN, the best at each charge that the defect held. A relaxation stops, often at its first step in the second functional, once it is predicted to gain under 4 meV more in the first or 8 meV in the second, and that gain is counted. One that runs out of steps may have up to 50 meV left. The size correction (after Kumagai and Oba) uses a static permittivity of 6.6 to 9.0 by axis.", "Where Co has a partly filled d or f shell, its levels are less sure, since r²SCAN misplaces such a shell.", "The remaining notes are on the crystal's structure and ground state.", "The gap in r²SCAN is typically 20 to 30% too narrow, by our tests."], "structure": {"cell": {"a": 9.837, "b": 5.682, "c": 4.319}, "sites": [["Mg", "4c", 0.2264, 0.25, 0.4898], ["Co", "4a", 0, 0, 0], ["B", "4c", 0.414, 0.25, 0.9151], ["O", "4c", 0.0532, 0.25, 0.7426], ["O", "4c", 0.4173, 0.25, 0.2526], ["O", "8d", 0.1501, 0.5398, 0.2782]], "relaxed_in": "r²SCAN", "starting_structure": "a guess, made by putting other elements into another crystal's structure, and relaxing or resizing it with learned potentials"}, "values": {"host_band_gap_eV": 4.4, "stable_charges": [1, 0], "transition_levels": [{"charges": "+1/0", "above_valence_band_eV": 2.16, "below_conduction_band_eV": 2.24}], "formation_energy_with_fermi_level_at_valence_band_top_eV": {"+1": -1.79, "0": 0.37, "-1": 4.99}, "formation_energy_with_fermi_level_in_mid_gap_eV": 0.37, "growth_for_these_energies": {"favours_the_defect": "most", "chemical_potentials_from_elements_at_0_K_eV": {"Co": -1.21, "Mg": -4.85}, "in_equilibrium_with": ["solid Mg₂B₂O₅ from the Materials Project", "solid Co₃O₄ from the Materials Project", "solid MgB₄O₇ from the Materials Project"]}, "opposite_growth": {"chemical_potentials_from_elements_at_0_K_eV": {"Co": -1.76, "Mg": -4.94}, "in_equilibrium_with": ["O₂ gas at 1000 K and 1 bar", "solid Mg₃(BO₃)₂ from the Materials Project", "solid MgCo₂O₄ from the Materials Project"], "adds_to_formation_energy_eV": 0.46}, "unpaired_electrons": {"+1": 0, "0": 3}}, "ground_state": {"method": "r²SCAN", "program": "our DFT code", "energy_above_hull_meV_per_atom": 0, "magnetic_order": "none"}, "notes_on_the_results": {"notes": ["Aligned by the mean electrostatic potential, HSE06's valence-band top lies 1.58 eV below r²SCAN's, and its conduction-band bottom 0.76 eV above r²SCAN's, whose gap is 2.07 eV with the supercell's settings. Unless it is said below, a deep level stays put while those edges move, so its depth changes by that edge's shift.", "The formation energies and levels are from single points in our DFT code with r²SCAN, at the same k-point, on the structures that VASP relaxed: the perfect cell's and the defect's at charges of +1, 0 and −1. The elements' energies are our DFT code's too, as the chemical potentials are. The structures, the spins and the orbitals that decide which states count are VASP's. So are r²SCAN's own gap and band edges above. Any other structure's energy is VASP's, plus the two codes' difference at the nearest of those charges.", "No negative state was found to be stable in the gap (though the crossing (0/−1) lies only 0.22 eV inside the conduction band).", "At a charge of +1, it has 6 O at 1.92 to 2.05 Å, where Mg had 6 O at 2.02 to 2.14 Å. At a charge of 0, with three unpaired electrons and 89% of the atoms' spin on one Co, it has 6 O at 2.02 to 2.16 Å, where Mg had 6 O at 2.02 to 2.14 Å.", "O₂ is taken as no richer than at 1000 K and 1 bar, and all else is at 0 K. With the Fermi level less than 1.79 eV above the valence-band top its energy is below zero, so it would form until it had pushed the Fermi level back.", "At a charge of −1, where it isn't stable, the last carriers may be the band's own, which only so small a cell holds near the defect. Only the nearest neighbours are listed, so longer bonds may be left out. The host's Co may turn high-spin beside a defect, which wasn't sought, so lower states may have been missed. HSE06 may make the gap of a non-magnetic compound of Co far too wide, as it does pyrite's by over 1 eV, so levels may lie nearer one edge or both than is given. The edges' error also passes into the formation energies of charged states, and of those with a shallow or localised carrier."]}, "run_times": {"this_property": ["Our DFT code, r²SCAN single point (28 atoms, 40 k-points): 10 s on 4 vCPUs (Intel Xeon).", "Our DFT code, HSE06 single point with band energies (28 atoms, 48 k-points, bands at 2 k-points): 2.0 min on 16 vCPUs (Intel Xeon).", "Our DFT code, r²SCAN single point with band energies (28 atoms, 105 k-points, bands at 4 k-points): 15 s on 4 vCPUs (Intel Xeon).", "Our DFT code, r²SCAN DFPT Γ-point phonons, permittivity and Born charges with their ground state (28 atoms, 60 k-points, further k-points of its own for the field's response): 1.7 min on 16 vCPUs (Intel Xeon).", "pydefect, finite-size charge corrections, 27 runs: 2 to 3 s each on 4 vCPUs, summing to 68 s.", "Our DFT code, r²SCAN single point, 4 runs (112 atoms, 1 k-point): from 41 s to 11 min (spin-polarised, charged cell) on 4 vCPUs (Intel Xeon), summing to 23 min.", "Its runs, timed or not, include those on the perfect crystal, and any on an element, but not those behind its hull of competing phases."]}}